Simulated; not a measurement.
{"formula": "Sc2NbPd9", "space_group": "P4/mmm", "property": "relaxed structure and formation energy", "method": {"name": "r²SCAN", "program": "dft", "known_error": "On alloys and other crystals with few anions or none in our tests, it missed measured formation enthalpies by 0.05 eV per atom and volumes by 1.5% on average. Its competing phases and elements may have used any of our builds. Put on one zero, their energies agreed within 0.13 meV per atom in nine of ten, but about one magnetic run in fifty ended in another state."}, "notes": ["A learned potential took the relaxation's first steps, and DFT finished it. No distortion of lower symmetry was looked for, except any that an order of spins or orbitals brings, so the crystal may be unstable against one.", "The hull is built from a list of measured and predicted phases of these elements, in the same method. Most of those were relaxed by a learned potential and then loosely by DFT, which in a few left the potential's cell as it was.", "In our tests the cohesive energies of 22 transition metals missed by 0.4 eV per atom on average, and a compound carries its elements' errors in proportion.", "The states at the Fermi level are averaged over about 0.1 eV.", "A label such as Pd1 counts that element's sites, in the structure's order.", "The formation energy is relative to hcp Sc (ferromagnetic in r²SCAN, unlike the real metal; the moments lower that metal by about 40 meV per Sc atom), bcc Nb and fcc Pd (ferromagnetic in r²SCAN, unlike the real metal; the moments lower that metal by about 10 meV per Pd atom).", "Our list of phases has no other structure of this formula, so none was compared."], "structure": {"cell": {"a": 3.955, "c": 11.91}, "sites": [["Sc", "2g", 0, 0, 0.3377], ["Nb", "1a", 0, 0, 0], ["Pd", "1c", 0.5, 0.5, 0], ["Pd", "2e", 0, 0.5, 0.5], ["Pd", "2h", 0.5, 0.5, 0.3301], ["Pd", "4i", 0, 0.5, 0.1604]], "relaxed_in": "r²SCAN", "before_relaxation": {"source": "a calculated one from the Alexandria database", "space_group": "P4/mmm", "cell": {"a": 3.991, "c": 12.007}, "sites": [["Sc", "2g", 0, 0, 0.3372], ["Nb", "1a", 0, 0, 0], ["Pd", "1c", 0.5, 0.5, 0], ["Pd", "2e", 0, 0.5, 0.5], ["Pd", "2h", 0.5, 0.5, 0.3302], ["Pd", "4i", 0, 0.5, 0.1607]]}}, "values": {"formation_energy_eV_per_atom": -0.749, "energy_above_hull_meV_per_atom": 0, "cohesive_energy_eV_per_atom": 5.03, "band_gap_eV": 0.0, "states_at_fermi_level_per_eV_per_atom": 0.16, "unenhanced_sommerfeld_coefficient_mJ_per_K2_per_mol_of_atoms": 0.37, "density_g_per_cm3": 10.17, "volume_Å3_per_atom": 15.52, "magnetic_order": "none", "dimensions_of_bonding": 3, "is_polar": false, "nearest_neighbours_Å": {"Nb–Pd": 2.75, "Pd–Pd": 2.75, "Sc–Pd": 2.77}, "neighbours": {"Sc": "12 Pd (4 at 2.77, 4 at 2.80 and 4 at 2.89 Å) [cuboctahedron]", "Nb": "12 Pd (8 at 2.75 and 4 at 2.80 Å) [cuboctahedron]", "Pd1": "8 Pd at 2.75 Å and 4 Nb at 2.80 Å [cuboctahedron]", "Pd2": "4 Sc at 2.77 Å and 8 Pd (4 at 2.80 and 4 at 2.83 Å) [cuboctahedron]", "Pd3": "4 Sc at 2.80 Å and 8 Pd at 2.83 Å [cuboctahedron]", "Pd4": "2 Nb at 2.75 Å, 8 Pd (2 at 2.75, 4 at 2.80 and 2 at 2.83 Å) and 2 Sc at 2.89 Å [cuboctahedron]"}, "shortest_distances_of_other_pairs_Å": {"Sc–Sc": 3.87, "Nb–Nb": 3.95}, "lowest_mixture_of_other_formulas": [{"formula": "Sc3NbPd12", "space_group": "P4/mmm", "share_of_atoms": 0.889, "formation_energy_eV_per_atom": -0.779, "structure_is_from": "Alexandria"}, {"formula": "NbPd3", "space_group": "Pmmn", "share_of_atoms": 0.111, "formation_energy_eV_per_atom": -0.442, "structure_is_from": "the Materials Project"}], "energy_above_that_mixture_meV_per_atom": -7}, "notes_on_the_results": {"notes": ["The relaxed crystal is itself among the listed phases, one from Alexandria.", "No lower state came from starting with parallel or opposed spins."]}, "run_times": {"relaxation_and_ground_state": ["The learned potential PET-MAD, first guess at the structure, which DFT may not use (12 atoms): 10 s on 4 vCPUs (AMD EPYC).", "r²SCAN single point, 9 runs (12 atoms): from 11 s (196 k-points, light settings) to 21 s (243 k-points, spin-polarised, light settings) on 4 vCPUs (AMD EPYC), summing to 2.4 min.", "r²SCAN single point, 3 runs (24 atoms, spin-polarised, light settings): from 11 s (98 k-points) to 17 s (128 k-points) on 16 vCPUs (AMD EPYC), summing to 41 s.", "r²SCAN relaxation, 2 runs (12 atoms): 11 s (196 k-points, 5 steps) and 12 s (486 k-points, 4 steps) on 16 vCPUs (AMD EPYC).", "r²SCAN single point with band energies (12 atoms, 256 k-points, bands at 126 k-points): 11 s on 16 vCPUs (AMD EPYC).", "Together these used 30 vCPU-minutes."]}}